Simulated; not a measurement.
{"formula": "Y4Rh2Cu", "space_group": "R-3m", "property": "plasma frequency and Fermi velocity", "method": {"name": "r²SCAN", "program": "The DFT code and BoltzTraP2 26.3.1", "known_error": "In our tests on 28 metals, its plasma frequencies missed the measured ones by 13% in the median and were mostly too high, most of all in the magnets Fe and FeSn, at 1.7 and 2.6 times the measured."}, "notes": ["BoltzTraP2 interpolated the bands from 144 irreducible k-points. The sums over the Fermi surface are at 300 K, without spin–orbit coupling. The plasma frequency is Drude's, unscreened. All electrons are taken to have one mean free path λ, which isn't calculated. Correlations that make electrons heavier are left out."], "structure": {"cell": {"a": 4.832, "c": 23.63}, "sites": [["Y", "6c", 0, 0, 0.1262], ["Y", "6c", 0, 0, 0.3766], ["Rh", "6c", 0, 0, 0.2515], ["Cu", "3a", 0, 0, 0]], "relaxed_in": "r²SCAN", "starting_structure": "a calculated one from the Alexandria database"}, "values": {"plasma_frequency_eV": 4.14, "rms_fermi_velocity_1e5_m_per_s": 4.72, "resistivity_times_mean_free_path_1e-16_ohm_m2": 14.1, "lowest_plasma_frequency_eV": 3.92, "highest_plasma_frequency_eV": 4.25, "resistivity_times_mean_free_path_along_best_axis_1e-16_ohm_m2": 13.6, "resistivity_times_mean_free_path_along_worst_axis_1e-16_ohm_m2": 15.2}, "ground_state": {"method": "r²SCAN", "program": "dft", "energy_above_hull_meV_per_atom": 50, "magnetic_order": "none"}, "notes_on_the_results": {"notes": ["The plasma frequency is 4.25 eV in the ab plane and 3.92 along c, with a root mean square of 4.14. On their own k-mesh, these sums have 0.67 states per eV and atom at the Fermi level.", "The resistivity times λ is 13.6 × 10⁻¹⁶ Ω m² in the ab plane and 15.2 along c, with a harmonic mean of 14.1."]}, "run_times": {"this_property": ["r²SCAN single point with band energies, 2 runs (7 atoms, 256 k-points): 15 s (bands at 58 k-points) and 18 s (bands at 144 k-points) on 4 vCPUs (AMD EPYC).", "r²SCAN single point with band energies (7 atoms, 256 k-points, bands at 320 k-points): 11 s on 16 vCPUs (AMD EPYC).", "BoltzTraP2, band interpolation and Boltzmann transport, 2 runs (7 atoms, 4 bands): 4 s (58 irreducible k-points) and 4 s (144 irreducible k-points) on 4 vCPUs (AMD EPYC).", "Together these used 5.7 vCPU-minutes."]}}